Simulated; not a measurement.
{"formula": "ZnHCl", "space_group": "P2_1/c", "property": "refractive index and optical absorption", "method": {"name": "r²SCAN+rVV10 by independent particles, moved to HSE06's gap, without excitons, local fields, phonons or spin–orbit coupling", "program": "dft", "known_error": "In our tests on 54 crystals with direct gaps over 1.2 eV, it missed the refractive index measured below the gap by 3% on average, while Abbe numbers were about a quarter too high, and absorption near the edge was often only half the measured."}, "notes": ["Local fields would lower the index and the absorption most for light polarised perpendicular to its layers. In our tests on four layered semiconductors, that index less the one within the layers was 0.2 to 0.6 too high, so a large birefringence may be half the real one, and a small one many times too small or of the wrong sign.", "The onsets rest on HSE06's gap, which is too narrow in such halides, and leave out excitons, which lower a real edge and so take back part of that error. In our tests on five, that gap lay from 1.5 eV under the measured edge of absorption to 0.3 above it.", "Coordinates of k are in the reciprocal axes of the conventional cell.", "The remaining notes are on the crystal's structure and ground state.", "The gap in r²SCAN+rVV10 is typically 20 to 30% too narrow, by our tests."], "caution": "The crystal's structure or ground state is in some doubt; see the notes after the results.", "values": {"refractive_index_at_long_wavelengths": 1.81, "electronic_permittivity": 3.29, "refractive_index_at_589_nm": 1.85, "refractive_index_at_589_nm_by_polarisation": {"perpendicular to the bc plane": 1.83, "along c": 1.85, "along b": 1.86}, "birefringence_at_long_wavelengths": 0.026, "birefringence_at_589_nm": 0.031, "abbe_number": 34, "onset_of_direct_absorption_at_1_per_μm_eV": 5.25, "onset_above_band_gap_eV": 0.12, "onset_of_direct_absorption_at_10_per_μm_eV": 5.79, "direct_absorption_at_589_nm_per_μm": 0, "efficiency_of_an_ideal_solar_cell_0.5_μm_thick_by_direct_absorption_percent": 0.0}, "structure": {"cell": {"a": 6.371, "b": 4.763, "c": 7.242, "beta": 106.14}, "sites": [["Zn", "4e", 0.125, 0.1259, 0.2812], ["H", "4e", 0.1156, 0.7202, 0.7757], ["Cl", "4e", 0.333, 0.2446, 0.5831]], "relaxed_in": "r²SCAN+rVV10", "starting_structure": "a calculated one from the Alexandria database"}, "ground_state": {"method": "r²SCAN+rVV10", "program": "dft", "energy_above_hull_meV_per_atom": 43, "magnetic_order": "none"}, "notes_on_the_results": {"notes": ["Every transition is moved up by 0.96 eV, which makes the least direct gap 5.23 eV, as in HSE06. The band gap in HSE06 is 5.13 eV, and without phonons nothing is absorbed between the two.", "The transition across r²SCAN+rVV10's least direct gap, at a point near k = (0.49, 0.17, 0), is allowed: its Kane energy 2|p|²/m is 1.79 eV, as a mean over polarisations.", "Some polarisation reaches 1 per μm at 5.23 eV, and at 5.97 eV all of them do, a spread of 0.74 eV. The first polarisation lies along b and the last along c, 90° apart.", "Up to 12 eV, the mean ε₂, smoothed by 0.1 eV, has peaks of 5.5 at 8.1 eV and 4.9 at 9.2 eV.", "The remaining notes are on the crystal's structure and ground state.", "The crystal's relaxation moved far from the starting structure."]}, "run_times": {"this_property": ["HSE06 single point with band energies (12 atoms, 24 k-points, bands at 5 k-points): 20 s on 16 vCPUs (Intel Xeon).", "r²SCAN+rVV10 single point with independent-particle optics (12 atoms, 80 k-points, 83 bands, k·p interpolation between the k-points): 47 s on 4 vCPUs (Intel Xeon).", "r²SCAN+rVV10 single point with independent-particle optics (12 atoms, 80 k-points, 1 k-point for the optics, 24 empty bands): 30 s on 4 vCPUs (Intel Xeon).", "Together these used 10 vCPU-minutes."]}}